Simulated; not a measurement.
{"formula": "TaRhB2", "space_group": "Pnma", "property": "orbital make-up of the electronic states", "method": {"name": "r²SCAN, with Löwdin's projections of the states", "program": "our DFT code", "known_error": "In our tests on 61 crystals, our DFT code and VASP agreed within 0.05 eV on a centre and 1 point on a share nine times in ten, but another choice of orbitals often changes a share by 10 to 60% of itself, and typically moves a centre by 0.1 eV, or by 0.3 for an early metal's d and 0.7 for a metal's p."}, "notes": ["Our DFT code projects the states on free atoms' orbitals, made orthogonal by Löwdin's method, and our own script averages over energy, so counts and shares are approximate.", "A shell's centre is the mean energy of the middle 80% of its filled states, over all its element's atoms, and its marks are the means around their 10% and 90% points. Its count includes its share of the bonds, so a formally empty shell has one too.", "Energies are from the Fermi level, and states are counted down to −12 eV, or −17 for Ta 5d and B 2p. A shell may have gaps between its marks, so its centre is a mean and needn't be a level. Weight in a distant band can pull a mark far out, and the centre too.", "Densities of states are of both spins, and are converged to about 5%, except beside narrow peaks and in dips. Those at the Fermi level are averaged over about 0.1 eV, so beside a steep edge they take in its tail.", "The rest of the states lies in shells that aren't named, such as most elements' outer s, or in no orbital, as between the atoms. Most metals' empty p shells aren't projected on, so their neighbours' counts and shares take in part of that weight.", "These states are calculated without spin–orbit coupling, which would split Ta 5d."], "values": {"filled_shells": {"Ta 5d": {"electrons_per_atom": 3.8, "centre_eV": -3.79, "lower_mark_eV": -8.3, "upper_mark_eV": -0.8}, "Rh 4d": {"electrons_per_atom": 8.1, "centre_eV": -3.63, "lower_mark_eV": -6.5, "upper_mark_eV": -0.9}, "B 2p": {"electrons_per_atom": 2.5, "centre_eV": -5.22, "lower_mark_eV": -9.4, "upper_mark_eV": -1.7}}, "states_at_the_fermi_level_per_eV_per_atom": 0.46, "mean_states_per_eV_per_atom_in_ranges_from_the_fermi_level": {"−1.5 to 0 eV": 0.41, "−0.3 to 0 eV": 0.49, "0 to 0.3 eV": 0.46, "0 to 1.5 eV": 0.36}, "shares_at_the_fermi_level_percent": {"Rh 4d": 40, "Ta 5d": 35, "B 2p": 19, "the rest": 6}, "states_at_the_fermi_level_per_eV_per_atom_of_its_element": {"Ta 5d": 0.65, "Rh 4d": 0.75, "B 2p": 0.17}}, "structure": {"cell": {"a": 6.305, "b": 3.114, "c": 8.665}, "sites": [["Ta", "4c", 0.1258, 0.25, 0.1232], ["Rh", "4c", 0.4968, 0.25, 0.8727], ["B", "4c", 0.1597, 0.25, 0.8414], ["B", "4c", 0.2532, 0.25, 0.4272]], "relaxed_in": "r²SCAN", "starting_structure": "a calculated one from the Alexandria database"}, "ground_state": {"method": "r²SCAN", "program": "our DFT code", "energy_above_hull_meV_per_atom": 113, "magnetic_order": "none"}, "notes_on_the_results": {"notes": ["Within 1.5 eV of the Fermi level the density of states, per eV and atom and averaged over about 0.1 eV, is highest (0.63) at the lower end of that range. Within 1.5 eV of the Fermi level it is lowest (0.22) at −1.05 eV."]}, "run_times": {"this_property": ["Our DFT code, r²SCAN single point with density of states (16 atoms, 264 k-points, 1,848-point k-mesh for the density of states): 26 s on 16 vCPUs (AMD EPYC)."]}}